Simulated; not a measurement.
{"formula": "FeSnRuO6", "space_group": "P4_2nm", "property": "electric field gradients and quadrupole couplings", "method": {"name": "r²SCAN+U (U = 2.5 eV on Fe)", "program": "dft", "known_error": "In our tests on 74 crystals, none a known magnet or with a U, 83 quadrupole couplings lay typically 10% from the measured ones, but small ones can be far off, and in four salts with nearly degenerate d orbitals Fe's Mössbauer splittings were mostly 1.6 to 3 times too large."}, "notes": ["The gradients are for atoms at rest. Vzz is the tensor's principal value of largest size. A coupling is the size of eQVzz/h, for the isotope's tabulated quadrupole moment Q (Stone, IAEA, INDC(NDS)-0833, 2021). A site's number counts its element's sites in the structure's order.", "Spin–orbit coupling is left out, which can move the gradients at and beside Sn. In our tests it moved some heavy elements' by next to nothing, and Bi's in Bi₂Se₃ by over half.", "The gradients are those of the magnetic state, whose order, uneven filling of the orbitals or slight distortion can give a site a gradient or an asymmetry that the structure's symmetry forbids. Where it makes a site's atoms differ, the largest is given. An NQR line leaves out the hyperfine field of that order, which would split it.", "The remaining notes are on the crystal's structure and ground state.", "The magnetic orders were compared without spin–orbit coupling, which is strong on Ru, and can change which is lowest.", "r²SCAN+U can choose the wrong magnetic order, or give one to a crystal that really has none."], "caution": "Some of these results are doubtful; see the notes after them.", "values": {"sites": {"Fe": {"Vzz_1e21_V_per_m2": 2.3, "asymmetry": 0.15}, "Sn": {"Vzz_1e21_V_per_m2": 4.41, "asymmetry": 0.54}, "Ru": {"Vzz_1e21_V_per_m2": 3.97, "asymmetry": 0.36, "isotope": "101Ru", "quadrupole_coupling_size_MHz": 44.1, "highest_NQR_line_MHz": 12.9}, "O1": {"Vzz_1e21_V_per_m2": -8.49, "asymmetry": 0.65, "Vzz_axis": "at right angles to c", "isotope": "17O", "quadrupole_coupling_size_MHz": 5.26, "highest_NQR_line_MHz": 1.47}, "O2": {"Vzz_1e21_V_per_m2": -8.75, "asymmetry": 0.36, "Vzz_axis": "at right angles to c", "isotope": "17O", "quadrupole_coupling_size_MHz": 5.41, "highest_NQR_line_MHz": 1.58}, "O3": {"Vzz_1e21_V_per_m2": -8.69, "asymmetry": 0.77, "Vzz_axis": "at right angles to c", "isotope": "17O", "quadrupole_coupling_size_MHz": 5.38, "highest_NQR_line_MHz": 1.48}}}, "structure": {"cell": {"a": 4.638, "c": 9.278}, "sites": [["Fe", "2a", 0, 0, 0], ["Sn", "2a", 0, 0, 0.3307], ["Ru", "2a", 0, 0, 0.665], ["O", "4c", 0.1881, 0.1881, 0.8281], ["O", "4c", 0.1941, 0.1941, 0.506], ["O", "4c", 0.2028, 0.2028, 0.1628]], "relaxed_in": "r²SCAN+U (U = 2.5 eV on Fe)", "starting_structure": "a calculated one from the Alexandria database"}, "ground_state": {"method": "r²SCAN+U", "program": "dft", "energy_above_hull_meV_per_atom": 35, "magnetic_order": "ferrimagnetic"}, "notes_on_the_results": {"notes": ["By Löwdin's projections, O1's p orbital along the axis of Vzz holds 1.81 electrons, and the two across it 1.61 each on average; O2's p orbital along the axis of Vzz holds 1.80 electrons, and the two across it 1.61 each on average; O3's p orbital along the axis of Vzz holds 1.81 electrons, and the two across it 1.62 each on average. These counts move charge from anions to cations, so they compare only between sites with like neighbours, and to about 0.03 electron. In our tests an imbalance of under 0.2 electron followed the gradient poorly.", "At Fe, Sn and Ru, a coarser mesh of k-points may change the gradient by up to a quarter, or by 0.04 × 10²¹ V/m² where it is small.", "The remaining notes are on the crystal's structure and ground state.", "The electrons with a U may settle in several states, and this is the lowest that a search found in this cell.", "The crystal comes out as a metal with its U, which suits insulators: a U favours moments, and an order of charges or orbitals that would open a gap can be missed."]}, "run_times": {"this_property": ["r²SCAN+U single point with electric field gradients, 2 runs (18 atoms, spin-polarised): 47 s (432 k-points) and 96 s (968 k-points) on 16 vCPUs (AMD EPYC).", "r²SCAN+U single point (18 atoms, 432 k-points, spin-polarised): 56 s on 16 vCPUs (AMD EPYC).", "Together these used 53 vCPU-minutes."]}}